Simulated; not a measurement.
{"formula": "ZnAl4O7", "space_group": "C2/c", "property": "electric field gradients and quadrupole couplings", "method": {"name": "r²SCAN", "program": "dft", "known_error": "In our tests on 74 crystals, 83 quadrupole couplings of various elements lay typically 10% from the measured ones, and within 25% four times in five, though small ones can be far off."}, "notes": ["The gradients are for atoms at rest. Vzz is the tensor's principal value of largest size. A coupling is the size of eQVzz/h, for the isotope's tabulated quadrupole moment Q (Stone, IAEA, INDC(NDS)-0833, 2021). A site's number counts its element's sites in the structure's order.", "The remaining notes are on the crystal's structure and ground state.", "The gap in r²SCAN is typically 20 to 30% too narrow, by our tests."], "caution": "Some of these results are doubtful; see the notes after them.", "values": {"sites": {"Zn": {"Vzz_1e21_V_per_m2": 8.43, "asymmetry": 0.5, "isotope": "67Zn", "quadrupole_coupling_size_MHz": 24.9, "highest_NQR_line_MHz": 7.15}, "Al1": {"Vzz_1e21_V_per_m2": 2.17, "asymmetry": 0.9, "Vzz_axis": "at 90° to its shortest bond (to O)", "isotope": "27Al", "quadrupole_coupling_size_MHz": 7.69, "highest_NQR_line_MHz": 2.07}, "Al2": {"Vzz_1e21_V_per_m2": -1.27, "asymmetry": 0.98, "isotope": "27Al", "quadrupole_coupling_size_MHz": 4.5, "highest_NQR_line_MHz": 1.19}, "O1": {"Vzz_1e21_V_per_m2": 1.45, "asymmetry": 0.76, "isotope": "17O", "quadrupole_coupling_size_MHz": 0.895, "highest_NQR_line_MHz": 0.246}, "O2": {"Vzz_1e21_V_per_m2": -4.37, "asymmetry": 0.27, "isotope": "17O", "quadrupole_coupling_size_MHz": 2.71, "highest_NQR_line_MHz": 0.801}, "O3": {"Vzz_1e21_V_per_m2": -5.16, "asymmetry": 0.44, "isotope": "17O", "quadrupole_coupling_size_MHz": 3.19, "highest_NQR_line_MHz": 0.924}, "O4": {"Vzz_1e21_V_per_m2": -3.58, "asymmetry": 0.71, "isotope": "17O", "quadrupole_coupling_size_MHz": 2.22, "highest_NQR_line_MHz": 0.616}}}, "structure": {"cell": {"a": 12.597, "b": 8.923, "c": 5.134, "beta": 109.3}, "sites": [["Zn", "4e", 0, 0.18, 0.25], ["Al", "8f", 0.1127, 0.4368, 0.6646], ["Al", "8f", 0.1564, 0.087, 0.8236], ["O", "4e", 0, 0.4706, 0.25], ["O", "8f", 0.108, 0.2434, 0.61], ["O", "8f", 0.1091, 0.0705, 0.1068], ["O", "8f", 0.1957, 0.4419, 0.0324]], "relaxed_in": "r²SCAN", "starting_structure": "a guess, made by putting other elements into another crystal's structure, and relaxing or resizing it with learned potentials"}, "ground_state": {"method": "r²SCAN", "program": "dft", "energy_above_hull_meV_per_atom": 88, "magnetic_order": "none"}, "notes_on_the_results": {"notes": ["By Löwdin's projections, Al1's p orbital along the axis of Vzz holds 0.39 electrons, and the two across it 0.40 each on average; Al2's p orbital along the axis of Vzz holds 0.41 electrons, and the two across it 0.39 each on average. These counts move charge from anions to cations, so they compare only between sites with like neighbours, and to about 0.03 electron. In our tests an imbalance of under 0.2 electron followed the gradient poorly.", "Where the asymmetry is near 1, Vzz's sign and axis say little."]}, "run_times": {"this_property": ["r²SCAN single point with electric field gradients (24 atoms, 147 k-points): 8 s on 16 vCPUs (AMD EPYC).", "r²SCAN single point (24 atoms, 147 k-points): 10 s on 16 vCPUs (AMD EPYC).", "Together these used 4.8 vCPU-minutes."]}}